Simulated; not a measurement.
{"formula": "SrPt2InSi", "space_group": "P4/nmm", "property": "electric field gradients and quadrupole couplings", "method": {"name": "r²SCAN", "program": "dft", "known_error": "These runs use's own PAW data, which differ from the ground state's."}, "notes": ["The gradients are for atoms at rest. Vzz is the tensor's principal value of largest size. A coupling is the size of eQVzz/h, for the isotope's tabulated quadrupole moment Q (Stone, IAEA, INDC(NDS)-0833, 2021). A site's number counts its element's sites in the structure's order.", "Spin–orbit coupling is left out, which can move the gradients at and beside Pt and In. In our tests it moved some heavy elements' by next to nothing, and Bi's in Bi₂Se₃ by over half."], "caution": "Some of these results are doubtful; see the notes after them.", "values": {"sites": {"Sr": {"Vzz_1e21_V_per_m2": 4.01, "asymmetry": 0.0, "isotope": "87Sr", "quadrupole_coupling_size_MHz": 29.6, "highest_NQR_line_MHz": 4.93}, "Pt1": {"Vzz_1e21_V_per_m2": 17.3, "asymmetry": 0.0, "Vzz_axis": "along c"}, "Pt2": {"Vzz_1e21_V_per_m2": -13.7, "asymmetry": 0.0, "Vzz_axis": "along c (towards a neighbouring Si)"}, "In": {"Vzz_1e21_V_per_m2": -4.95, "asymmetry": 0.0, "isotope": "115In", "quadrupole_coupling_size_MHz": 92.4, "highest_NQR_line_MHz": 15.4}, "Si": {"Vzz_1e21_V_per_m2": -2.09, "asymmetry": 0.0}}}, "structure": {"origin_choice": 2, "cell": {"a": 4.413, "c": 10.509}, "sites": [["Sr", "2c", 0.25, 0.25, 0.2365], ["Pt", "2a", 0.75, 0.25, 0], ["Pt", "2c", 0.25, 0.25, 0.6659], ["In", "2b", 0.75, 0.25, 0.5], ["Si", "2c", 0.25, 0.25, 0.8907]], "relaxed_in": "r²SCAN", "starting_structure": "a calculated one from the Open Quantum Materials Database"}, "ground_state": {"method": "r²SCAN", "program": "dft", "energy_above_hull_meV_per_atom": 0, "magnetic_order": "none"}, "notes_on_the_results": {"notes": ["By Löwdin's projections in the DFT code, Pt1's d orbitals hold 9.03 electrons, and dxy + dx²−y² − (dxz + dyz)/2 − dz² is −0.09, with z along the axis of Vzz; Pt2's d orbitals hold 9.09 electrons, and dxy + dx²−y² − (dxz + dyz)/2 − dz² is +0.13, with z along the axis of Vzz. These counts move charge from anions to cations, so they compare only between sites with like neighbours, and to about 0.03 electron. A positive imbalance makes Vzz more positive, but uneven p orbitals, which aren't counted, often outweigh it.", "The gradient at Pt1 and Pt2 is what is left of large parts that cancel.", "At Sr, In and Si, a coarser mesh of k-points may change the gradient by up to a quarter, or by 0.04 × 10²¹ V/m² where it is small.", "We haven't compared a gradient at Pt1 and Pt2 with measurement, so the known error doesn't cover it."]}, "run_times": {"this_property": ["r²SCAN single point with electric field gradients (10 atoms, 1,960 k-points): 60 s on 4 vCPUs (Intel Xeon).", "r²SCAN single point with electric field gradients on a coarser k-mesh as a check (10 atoms, 968 k-points): 26 s on 4 vCPUs (Intel Xeon).", "r²SCAN single point (10 atoms, 432 k-points): 22 s on 4 vCPUs (AMD EPYC).", "Together these used 7.2 vCPU-minutes."]}}